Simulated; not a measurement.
{"series": "A molecule parts over two of the surface's atoms (the etchant: HCl; the proton's relay: none; the atoms to which its halves are drawn: a cation and AsH)", "what_changes": "the surface and its site", "about": "These values are gathered from the members' own records, and the series may have further members that aren't given here. A pair of members is compared in the methods that have both. The methods disagree on it if two put it in opposite orders, each by more than any stated margin, and it's otherwise too close to tell if one is within that margin. Signs are counted likewise. A percentage is null where the mean size is within the margin. Agreement between methods doesn't show that they're right.", "quantities": [{"quantity": "the reaction energy, in eV", "methods_and_checks": ["Plane-wave PAW DFT on slabs in the DFT code, with no zero-point terms. A learned potential proposed the structures, r²SCAN+rVV10 converged them, and any other method is a single point on those. This sort of step hasn't been checked against measurements. Where 17 saddles from the same search were set against experiments, mostly for small molecules on silicon and metals, r²SCAN+rVV10's energy from the gas was off by 0.38 eV on average (70% of their mean size), and too low in 16. RPBE has no dispersion term, so can put a state that dispersion binds, as it does a large adsorbed molecule, far too high. The methods' agreement is therefore also counted without it."], "members": [{"member": "GaAs(100)-(2×2), ending in As dimers with one H each; Ga and AsH", "note": "Its path ends as Cl (on 2 Ga) + *AsH–H.", "r²SCAN+rVV10": -0.68, "HSE06-D3(BJ)": -0.57, "rev-vdW-DF2": -0.69, "RPBE": -0.37, "ωB97M-V": -0.71}, {"member": "GaAs(110), with one OH on each top Ga and one H on each top As; Ga and AsH", "note": "It ends as Cl (on 1 Ga) + *AsH–H. It's to the lowest product found. The first search's product gives -0.19 eV in r²SCAN+rVV10. The lowest product also has Ga51–O61 formed, and Ga49–As55 parted, which its energy includes. The lowest product found is another form of Cl (on 1 Ga) + *AsH–H.", "r²SCAN+rVV10": -0.24, "HSE06-D3(BJ)": -0.11, "rev-vdW-DF2": -0.1, "RPBE": 0.68, "ωB97M-V": -0.17}], "agreement": {"margin": 0.03, "all methods but RPBE": {"on_each_member's_sign": {"agree": 2, "disagree": 0}, "on_each_pair's_order": {"agree": 1, "disagree": 0}}, "all methods": {"on_each_member's_sign": {"agree": 1, "disagree": 1}, "on_each_pair's_order": {"agree": 1, "disagree": 0}}, "HSE06-D3(BJ) against r²SCAN+rVV10": {"on_each_member's_sign": {"agree": 2, "disagree": 0}, "on_each_pair's_order": {"agree": 1, "disagree": 0}, "mean_difference": 0.12, "mean_absolute_difference_as_percent_of_the_mean_size": 26.1, "mean_absolute_difference_in_changes_between_members_as_percent_of_their_mean_size": 4.5}, "rev-vdW-DF2 against r²SCAN+rVV10": {"on_each_member's_sign": {"agree": 2, "disagree": 0}, "on_each_pair's_order": {"agree": 1, "disagree": 0}, "mean_difference": 0.065, "mean_absolute_difference_as_percent_of_the_mean_size": 16.3, "mean_absolute_difference_in_changes_between_members_as_percent_of_their_mean_size": 34.1}, "ωB97M-V against r²SCAN+rVV10": {"on_each_member's_sign": {"agree": 2, "disagree": 0}, "on_each_pair's_order": {"agree": 1, "disagree": 0}, "mean_difference": 0.02, "mean_absolute_difference_as_percent_of_the_mean_size": 10.9, "mean_absolute_difference_in_changes_between_members_as_percent_of_their_mean_size": 22.7}, "RPBE against r²SCAN+rVV10": {"on_each_member's_sign": {"agree": 1, "disagree": 1}, "on_each_pair's_order": {"agree": 1, "disagree": 0}, "mean_difference": 0.615, "mean_absolute_difference_as_percent_of_the_mean_size": 133.7, "mean_absolute_difference_in_changes_between_members_as_percent_of_their_mean_size": 138.6}}}]}